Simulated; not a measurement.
{"formula": "DyMoC2", "space_group": "Pnma", "property": "orbital make-up of the electronic states", "method": {"name": "r²SCAN, with Löwdin's projections of the states", "program": "our DFT code", "known_error": "In our tests on 61 crystals, our DFT code and VASP agreed within 0.05 eV on a centre and 1 point on a share nine times in ten, but another choice of orbitals often changes a share by 10 to 60% of itself, and typically moves a centre by 0.1 eV, or by 0.3 for an early metal's d and 0.7 for a metal's p."}, "notes": ["Our DFT code projects the states on free atoms' orbitals, made orthogonal by Löwdin's method, and our own script averages over energy, so counts and shares are approximate.", "A shell's centre is the mean energy of the middle 80% of its filled states, over all its element's atoms, and its marks are the means around their 10% and 90% points. Its count includes its share of the bonds, so a formally empty shell has one too.", "Energies are from the Fermi level, and states are counted down to −17 eV. A shell may have gaps between its marks, so its centre is a mean and needn't be a level. Weight in a distant band can pull a mark far out, and the centre too.", "Densities of states are of both spins, and are converged to about 5%, except beside narrow peaks and in dips. Those at the Fermi level are averaged over about 0.1 eV, so beside a steep edge they take in its tail.", "The rest of the states lies in shells that aren't named, such as most elements' outer s, or in no orbital, as between the atoms. Most metals' empty p shells aren't projected on, so their neighbours' counts and shares take in part of that weight.", "The d shell of Dy is wide enough to take in part of the neighbours' states, so its weight in the filled states and at the Fermi level can be too high.", "The remaining notes are on the crystal's structure and ground state.", "Dy is calculated as trivalent, with its 4f electrons held in the core, so their moment and levels are left out. Its PAW file is pslibrary's, regenerated with an added f projector that was set by agreement with VASP."], "structure": {"cell": {"a": 5.696, "b": 3.385, "c": 10.751}, "sites": [["Dy", "4c", 0.0872, 0.25, 0.1378], ["Mo", "4c", 0.401, 0.25, 0.8898], ["C", "4c", 0.1577, 0.25, 0.7527], ["C", "4c", 0.222, 0.25, 0.4828]], "relaxed_in": "r²SCAN", "starting_structure": "a calculated one from the Materials Project"}, "values": {"filled_shells": {"Dy 5d": {"electrons_per_atom": 2.1, "centre_eV": null, "lower_mark_eV": null, "upper_mark_eV": -0.8}, "Mo 4d": {"electrons_per_atom": 4.8, "centre_eV": null, "lower_mark_eV": null, "upper_mark_eV": -1.0}, "C 2p": {"electrons_per_atom": 3.1, "centre_eV": -3.39, "lower_mark_eV": -5.2, "upper_mark_eV": -1.2}}, "states_at_the_fermi_level_per_eV_per_atom": 0.34, "mean_states_per_eV_per_atom_in_ranges_from_the_fermi_level": {"−1.5 to 0 eV": 0.32, "−0.3 to 0 eV": 0.29, "0 to 0.3 eV": 0.39, "0 to 1.5 eV": 0.35}, "shares_at_the_fermi_level_percent": {"Mo 4d": 45, "C 2p": 29, "Dy 5d": 22, "the rest": 4}, "states_at_the_fermi_level_per_eV_per_atom_of_its_element": {"Dy 5d": 0.29, "Mo 4d": 0.61, "C 2p": 0.2}}, "ground_state": {"method": "r²SCAN", "program": "our DFT code", "energy_above_hull_meV_per_atom": 21, "magnetic_order_without_4f_moments": "none"}, "notes_on_the_results": {"notes": ["Part of Dy 5d lies far down, among the s bands, which pull its lower mark down to −10.8 eV, and can pull its centre too, which comes out at −3.96 eV, so neither is given as a value.", "Part of Mo 4d lies far down, among the s bands, which pull its lower mark down to −8.6 eV, and can pull its centre too, which comes out at −3.89 eV, so neither is given as a value.", "Within 1.5 eV of the Fermi level the density of states, per eV and atom and averaged over about 0.1 eV, is highest (0.60) at +1.40 eV. Within 1.5 eV of the Fermi level it is lowest (0.17) at +0.75 eV."]}, "run_times": {"this_property": ["Our DFT code, r²SCAN single point with density of states (16 atoms, 264 k-points, 1,368-point k-mesh for the density of states): 37 s on 16 vCPUs (AMD EPYC)."]}}